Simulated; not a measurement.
{"formula": "SnCl4·5H2O", "space_group": "C2/c", "property": "refractive index and optical absorption", "method": {"name": "r²SCAN+rVV10 by independent particles, moved to HSE06's gap, without excitons, local fields, phonons or spin–orbit coupling", "program": "dft", "known_error": "In our tests on three crystals of molecules or rare-gas atoms the refractive index was 6 to 9% too high, partly because their relaxed cells are denser than the measured ones."}, "notes": ["The onsets rest on HSE06's gap, which is too narrow in such crystals, and leave out excitons, which lower a real edge and so take back much of that error, or reverse it. In our two tests, that gap lay 0.3 and 0.4 eV above the measured edge of absorption.", "The remaining notes are on the crystal's structure and ground state.", "In a crystal of molecules, the gap in r²SCAN+rVV10 was typically 35 to 45% narrower than by G₀W₀ in our tests."], "structure": {"cell": {"a": 12.274, "b": 9.69, "c": 8.51, "beta": 105.08}, "sites": [["Sn", "4e", 0, 0.2407, 0.25], ["O", "4e", 0, 0.6858, 0.25], ["O", "8f", 0.0795, 0.0725, 0.3917], ["O", "8f", 0.1434, 0.1145, 0.7094], ["H", "8f", 0.0301, 0.3749, 0.8417], ["H", "8f", 0.0964, 0.1948, 0.7221], ["H", "8f", 0.1125, 0.0805, 0.5118], ["H", "8f", 0.116, 0.002, 0.3366], ["H", "8f", 0.2207, 0.1475, 0.747], ["Cl", "8f", 0.115, 0.4023, 0.437], ["Cl", "8f", 0.14, 0.2243, 0.0969]], "relaxed_in": "r²SCAN+rVV10", "starting_structure": "a measured one from the Crystallography Open Database"}, "values": {"refractive_index_at_long_wavelengths": 1.64, "electronic_permittivity": 2.7, "refractive_index_at_589_nm": 1.67, "refractive_index_at_589_nm_by_polarisation": {"along b": 1.65, "at 50° from a": 1.67, "at 35° from c": 1.68}, "birefringence_at_long_wavelengths": 0.033, "birefringence_at_589_nm": 0.037, "abbe_number": 43, "onset_of_direct_absorption_at_1_per_μm_eV": 5.01, "onset_above_band_gap_eV": 0.1, "onset_of_direct_absorption_at_10_per_μm_eV": 5.58, "direct_absorption_at_589_nm_per_μm": 0, "efficiency_of_an_ideal_solar_cell_0.5_μm_thick_by_direct_absorption_percent": 0.0}, "ground_state": {"method": "r²SCAN+rVV10", "program": "dft", "energy_above_hull_meV_per_atom": 0, "magnetic_order": "none"}, "notes_on_the_results": {"notes": ["Every transition is moved up by 0.92 eV, which makes the least direct gap 4.91 eV, as in HSE06. That is also its band gap.", "The transition across r²SCAN+rVV10's least direct gap, at Γ, is weak: its Kane energy 2|p|²/m is 0.48 eV, as a mean over polarisations. That is summed over the 2 transitions within about 0.03 eV of the lowest. The first transition at that point whose mean Kane energy is 1 eV or more lies 0.30 eV higher.", "Some polarisation reaches 1 per μm at 4.92 eV, and at 5.24 eV all of them do, a spread of 0.33 eV. The first polarisation lies at 31° from a and the last at 52° from c, 85° apart.", "Up to 12 eV, the mean ε₂, smoothed by 0.1 eV, has peaks of 1.3 at 5.9 eV, 0.84 at 7.5 eV and 4.4 at 10.1 eV."]}, "run_times": {"this_property": ["HSE06 single point with band energies (40 atoms, 12 k-points, bands at 5 k-points): 23 s on 16 vCPUs (AMD EPYC).", "r²SCAN+rVV10 single point with independent-particle optics (40 atoms, 45 k-points, 192 bands, k·p interpolation between the k-points): 38 s on 16 vCPUs (AMD EPYC).", "r²SCAN+rVV10 single point with independent-particle optics (40 atoms, 45 k-points, 1 k-point for the optics, 65 empty bands): 21 s on 16 vCPUs (AMD EPYC).", "Together these used 22 vCPU-minutes."]}}